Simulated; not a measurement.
{"formula": "Ra3Y2Cu2PtO10", "space_group": "C2/m", "property": "electric field gradients and quadrupole couplings", "method": {"name": "r²SCAN+U (U = 3 eV on Cu)", "program": "dft", "known_error": "In our tests on 74 crystals, none a known magnet or with a U, 83 quadrupole couplings lay typically 10% from the measured ones, but small ones can be far off, and in four salts with nearly degenerate d orbitals Fe's Mössbauer splittings were mostly 1.6 to 3 times too large."}, "notes": ["The gradients are for atoms at rest. Vzz is the tensor's principal value of largest size. A coupling is the size of eQVzz/h, for the isotope's tabulated quadrupole moment Q (Stone, IAEA, INDC(NDS)-0833, 2021). A site's number counts its element's sites in the structure's order.", "Spin–orbit coupling is left out, which can move the gradients at and beside Pt. In our tests it moved some heavy elements' by next to nothing, and Bi's in Bi₂Se₃ by over half.", "We haven't compared a gradient at Ra1 and Ra2 with measurement, so the known error doesn't cover it.", "The gradients are those of the magnetic state, whose order, uneven filling of the orbitals or slight distortion can give a site a gradient or an asymmetry that the structure's symmetry forbids. Where it makes a site's atoms differ, the largest is given. An NQR line leaves out the hyperfine field of that order, which would split it.", "The remaining notes are on the crystal's structure and ground state.", "One compound that might be among its lowest competing phases, Ra₁₄Y₇Cu₂₀O₄₂ (structure by analogy, space group P1, with 83 atoms in its primitive cell), went uncalculated, so the energy above the hull may be too low.", "Nearly all the compounds of Ra from which the hull is built are copies of like elements' compounds, so a missing competing phase is likelier than usual.", "In our tests on ten oxides and oxychlorides of divalent Cu, the gap in r²SCAN with a U missed measured ones by 0.4 eV on average, and was from 1.0 too narrow to 0.4 too wide.", "r²SCAN+U can choose the wrong magnetic order, or give one to a crystal that really has none.", "Where Cu is beyond divalent, the gap and the moments can be false: r²SCAN with a U gave both to LaCuO₃, whose films are paramagnetic metals (Wang et al., arXiv:2504.07369, 2025)."], "caution": "Some of these results are doubtful; see the notes after them.", "structure": {"cell": {"a": 12.683, "b": 5.928, "c": 7.418, "beta": 105.4}, "sites": [["Ra", "2a", 0, 0, 0], ["Ra", "4i", 0.1524, 0, 0.5373], ["Y", "4i", 0.3106, 0, 0.1251], ["Cu", "4i", 0.4078, 0, 0.795], ["Pt", "2d", 0, 0.5, 0.5], ["O", "4i", 0.336, 0, 0.4496], ["O", "8j", 0.0165, 0.2865, 0.7199], ["O", "8j", 0.1852, 0.2734, 0.1291]], "relaxed_in": "r²SCAN+U (U = 3 eV on Cu)", "starting_structure": "a guess, made by putting other elements into another crystal's structure, with its cell estimated from like compounds, by learned potentials and a fit to DFT's volumes"}, "values": {"sites": {"Ra1": {"Vzz_1e21_V_per_m2": 16.0, "asymmetry": 0.21}, "Ra2": {"Vzz_1e21_V_per_m2": 20.9, "asymmetry": 0.24}, "Y": {"Vzz_1e21_V_per_m2": -6.6, "asymmetry": 0.92}, "Cu": {"Vzz_1e21_V_per_m2": -8.89, "asymmetry": 0.25, "Vzz_axis": "at 88° to its shortest bond (to O)", "isotope": "63Cu", "quadrupole_coupling_size_MHz": 47.3, "highest_NQR_line_MHz": 23.9}, "Pt": {"Vzz_1e21_V_per_m2": null}, "O1": {"Vzz_1e21_V_per_m2": 10.8, "asymmetry": 0.15, "isotope": "17O", "quadrupole_coupling_size_MHz": 6.69, "highest_NQR_line_MHz": 2.0}, "O2": {"Vzz_1e21_V_per_m2": 8.84, "asymmetry": 0.86, "isotope": "17O", "quadrupole_coupling_size_MHz": 5.47, "highest_NQR_line_MHz": 1.48}, "O3": {"Vzz_1e21_V_per_m2": 5.89, "asymmetry": 0.31, "isotope": "17O", "quadrupole_coupling_size_MHz": 3.64, "highest_NQR_line_MHz": 1.07}}}, "ground_state": {"method": "r²SCAN+U", "program": "dft", "energy_above_hull_meV_per_atom": 0, "magnetic_order": "antiferromagnetic"}, "notes_on_the_results": {"notes": ["In 10²¹ V/m², Vzz comes out as −13.0 (asymmetry 0.14) at Pt. That isn't given as a value, since it's what is left of large parts that cancel, on which our codes have disagreed.", "By Löwdin's projections, Cu's d orbitals hold 9.34 electrons, and dxy + dx²−y² − (dxz + dyz)/2 − dz² is −0.55, with z along the axis of Vzz. These counts move charge from anions to cations, so they compare only between sites with like neighbours, and to about 0.03 electron. A positive imbalance makes Vzz more positive, but uneven p orbitals, which aren't counted, often outweigh it.", "Where the asymmetry is near 1, Vzz's sign and axis say little.", "The remaining notes are on the crystal's structure and ground state.", "The electrons with a U may settle in several states, and this is the lowest that a search found in this cell."]}, "run_times": {"this_property": ["r²SCAN+U single point with electric field gradients (18 atoms, 162 k-points, spin-polarised): 69 s on 16 vCPUs (Intel Xeon).", "r²SCAN+U single point (18 atoms, 162 k-points, spin-polarised): 2.2 min on 16 vCPUs (Intel Xeon).", "Together these used 54 vCPU-minutes."]}}